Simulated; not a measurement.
{"formula": "Li3CaCrN3", "space_group": "R-3", "property": "electric field gradients and quadrupole couplings", "method": {"name": "r²SCAN", "program": "dft", "known_error": "In our tests on 74 crystals, none a known magnet or with a U, 83 quadrupole couplings lay typically 10% from the measured ones, but small ones can be far off, and in four salts with nearly degenerate d orbitals Fe's Mössbauer splittings were mostly 1.6 to 3 times too large."}, "notes": ["The gradients are for atoms at rest. Vzz is the tensor's principal value of largest size. A coupling is the size of eQVzz/h, for the isotope's tabulated quadrupole moment Q (Stone, IAEA, INDC(NDS)-0833, 2021).", "The gradients are those of the magnetic state, whose order, uneven filling of the orbitals or slight distortion can give a site a gradient or an asymmetry that the structure's symmetry forbids. Where it makes a site's atoms differ, the largest is given. An NQR line leaves out the hyperfine field of that order, which would split it.", "The remaining notes are on the crystal's structure and ground state.", "r²SCAN can choose the wrong magnetic order, or give one to a crystal that really has none.", "r²SCAN puts the magnetic metals Cr, Fe and Co too low in energy beside many of their compounds, so this crystal's energy above the hull may be too high."], "caution": "Some of these results are doubtful; see the notes after them.", "values": {"sites": {"Li": {"Vzz_1e21_V_per_m2": -0.122, "asymmetry": 0.49, "isotope": "7Li", "quadrupole_coupling_size_MHz": 0.118, "highest_NQR_line_MHz": 0.061}, "Ca": {"Vzz_1e21_V_per_m2": -1.58, "asymmetry": 0.0, "isotope": "43Ca", "quadrupole_coupling_size_MHz": 1.56, "highest_NQR_line_MHz": 0.335}, "Cr": {"Vzz_1e21_V_per_m2": 3.6, "asymmetry": 0.0, "isotope": "53Cr", "quadrupole_coupling_size_MHz": 13.0, "highest_NQR_line_MHz": 6.52}, "N": {"Vzz_1e21_V_per_m2": 1.31, "asymmetry": 0.82, "Vzz_axis": "at 90° to its shortest bond (to Cr)", "isotope": "14N", "quadrupole_coupling_size_MHz": 0.648, "highest_NQR_line_MHz": 0.619}}}, "structure": {"cell": {"a": 5.696, "c": 18.429}, "sites": [["Li", "18f", 0.0234, 0.3917, 0.3707], ["Ca", "6c", 0, 0, 0.1623], ["Cr", "6c", 0, 0, 0.4383], ["N", "18f", 0.0055, 0.3012, 0.5872]], "relaxed_in": "r²SCAN", "starting_structure": "a calculated one from the Open Quantum Materials Database"}, "ground_state": {"method": "r²SCAN", "program": "dft", "energy_above_hull_meV_per_atom": 1, "magnetic_order": "antiferromagnetic"}, "notes_on_the_results": {"notes": ["By Löwdin's projections, N's p orbital along the axis of Vzz holds 1.47 electrons, and the two across it 1.48 each on average. These counts move charge from anions to cations, so they compare only between sites with like neighbours, and to about 0.03 electron. In our tests an imbalance of under 0.2 electron followed the gradient poorly.", "Where the asymmetry is near 1, Vzz's sign and axis say little.", "The remaining notes are on the crystal's structure and ground state.", "Without a U, the gap in r²SCAN of a compound with moments on an open d shell can be several times too narrow."]}, "run_times": {"this_property": ["r²SCAN single point with electric field gradients (32 atoms, 121 k-points, spin-polarised): 37 s on 16 vCPUs (Intel Xeon).", "r²SCAN single point (32 atoms, 121 k-points, spin-polarised): 40 s on 16 vCPUs (Intel Xeon).", "Together these used 21 vCPU-minutes."]}}